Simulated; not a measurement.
{"formula": "Sr2BiVO6", "space_group": "Cmc2_1", "property": "band gap", "method": {"name": "HSE06, without phonons or spin–orbit coupling, but for the values that name the coupling", "program": "dft"}, "notes": ["The change that spin–orbit coupling makes to the gap is from HSE06 made self-consistent with it.", "Coordinates of k are in the reciprocal axes of the conventional cell."], "values": {"band_gap_eV": 4.18, "gap_type": "indirect, but nearly direct", "valence_top_at": "zone-boundary point k = (0, 1, 0)", "conduction_bottom_at": "zone-boundary point k = (0.5, 0.5, 0)", "least_direct_gap_eV": 4.19, "least_direct_gap_at": "zone-boundary point k = (0.5, 0.5, 0)", "band_gap_with_spin_orbit_eV": 3.91, "gap_type_with_spin_orbit": "direct, or nearly so", "least_direct_gap_with_spin_orbit_eV": 3.91}, "structure": {"cell": {"a": 9.411, "b": 12.299, "c": 5.716}, "sites": [["Sr", "8b", 0.1968, 0.1094, 0], ["Bi", "4a", 0, 0.4164, 0.0179], ["V", "4a", 0, 0.1846, 0.4513], ["O", "4a", 0, 0.0552, 0.336], ["O", "4a", 0, 0.1874, 0.7507], ["O", "8b", 0.1431, 0.4951, 0.7572], ["O", "8b", 0.1475, 0.2456, 0.3352]], "relaxed_in": "r²SCAN", "starting_structure": "a calculated one from the Open Quantum Materials Database"}, "ground_state": {"method": "r²SCAN", "program": "dft", "energy_above_hull_meV_per_atom": 0, "band_gap_eV": 3.35, "band_gap_with_spin_orbit_eV": 3.18, "magnetic_order": "none"}, "notes_on_the_results": {"on_the_method": {"known_error": "In our tests on 35 oxides of early transition metals to which it gave over 4 eV, HSE06's gap was always wider than the measured one, mostly an edge of absorption, by 1.0 eV on average."}}, "run_times": {"this_property": ["HSE06 single point with band energies, 2 runs (20 atoms): 25 s (16 k-points, bands at 1 k-point) and 43 s (3×3×3 k-mesh, bands at 4 k-points) on 16 vCPUs (AMD EPYC).", "HSE06+SOC single point with band energies (20 atoms, 3×3×3 k-mesh, bands at 4 k-points): 5.0 min on 16 vCPUs (AMD EPYC).", "Together these used 98 vCPU-minutes."]}}